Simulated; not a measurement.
{"formula": "Cs3Sn2I2Br5", "space_group": "I4/mmm", "property": "relaxed structure and formation energy", "method": {"name": "r²SCAN+rVV10", "program": "dft"}, "notes": ["A learned potential took the relaxation's first steps, and DFT finished it. No distortion of lower symmetry was looked for, except any that an order of spins or orbitals brings, so the crystal may be unstable against one.", "The values with spin–orbit coupling rest on a further run, with no atom moved. All the others leave it out.", "The hull is built from a list of measured and predicted phases of these elements, in the same method. Most of those were relaxed by a learned potential and then loosely by DFT, which in a few left the potential's cell as it was.", "A label such as Cs1 counts that element's sites, in the structure's order.", "The formation energy is relative to bcc Cs, grey Sn, solid I₂ and solid Br₂.", "Our list of phases has no other structure of this formula, so none was compared.", "With spin–orbit coupling a gap in r²SCAN+rVV10 is usually too narrow, so it needn't be nearer the real one than the gap without."], "caution": "Some of these results are doubtful; see the notes after them.", "values": {"formation_energy_eV_per_atom": -1.396, "energy_above_hull_meV_per_atom": 0, "cohesive_energy_eV_per_atom": 3.03, "band_gap_eV": 1.05, "gap_is_direct": true, "least_direct_gap_eV": 1.05, "density_g_per_cm3": 4.25, "volume_Å3_per_atom": 42.0, "magnetic_order": "none", "formation_energy_with_spin_orbit_eV_per_atom": -1.387, "band_gap_with_spin_orbit_eV": 0.84, "least_direct_gap_with_spin_orbit_eV": 0.84, "dimensions_of_bonding": 3, "is_polar": false, "nearest_neighbours_Å": {"Sn–Br": 2.89, "Sn–I": 3.12, "Cs–I": 3.81, "Cs–Br": 3.82}, "neighbours": {"Cs1": "12 Br (8 at 4.01 and 4 at 4.08 Å) [CsBr₁₂ cuboctahedron]", "Cs2": "5 I (1 at 3.81 and 4 at 4.15 Å) and 4 Br at 3.82 Å", "Sn": "5 Br (4 at 2.89 and 1 at 2.92 Å) and 1 I at 3.12 Å [SnBr₅I octahedron]", "I": "1 Sn at 3.12 Å and 5 Cs (1 at 3.81 and 4 at 4.15 Å)", "Br1": "2 Sn at 2.92 Å (180° apart) and 4 Cs at 4.08 Å", "Br2": "2 Sn at 2.89 Å (174° apart) and 4 Cs (2 at 3.82 and 2 at 4.01 Å)"}, "lowest_mixture_of_other_formulas": [{"formula": "Cs2SnI2Br2", "space_group": "I4/mmm", "share_of_atoms": 0.583, "formation_energy_eV_per_atom": -1.423, "structure_is_from": "OQMD"}, {"formula": "CsSn2Br5", "space_group": "I4/mcm", "share_of_atoms": 0.286, "formation_energy_eV_per_atom": -1.18, "structure_is_from": "the Materials Project"}, {"formula": "Cs4SnBr6", "space_group": "R-3c", "share_of_atoms": 0.131, "formation_energy_eV_per_atom": -1.741, "structure_is_by_analogy": true}], "energy_above_that_mixture_meV_per_atom": -1}, "structure": {"cell": {"a": 5.773, "c": 30.253}, "sites": [["Cs", "2a", 0, 0, 0], ["Cs", "4e", 0, 0, 0.1744], ["Sn", "4e", 0, 0, 0.4033], ["I", "4e", 0, 0, 0.3002], ["Br", "2b", 0, 0, 0.5], ["Br", "8g", 0, 0.5, 0.0918]], "relaxed_in": "r²SCAN+rVV10", "before_relaxation": {"source": "a calculated one from the Alexandria database", "space_group": "I4/mmm", "cell": {"a": 5.9, "c": 31.045}, "sites": [["Cs", "2a", 0, 0, 0], ["Cs", "4e", 0, 0, 0.1759], ["Sn", "4e", 0, 0, 0.4037], ["I", "4e", 0, 0, 0.3023], ["Br", "2b", 0, 0, 0.5], ["Br", "8g", 0, 0.5, 0.0933]]}}, "notes_on_the_results": {"notes": ["Through its 1 I and 5 Br, Sn shares corners with 5 Sn (Sn–Br–Sn 174 to 180°). That count leaves out Cs.", "The relaxed crystal is itself among the listed phases, one from Alexandria.", "No moments survive from a start with parallel spins.", "The band gap is direct, at the zone-boundary point k = (0.5, 0.5, 0). Here k is in the reciprocal axes of the conventional cell.", "At its size, the gap in r²SCAN+rVV10 is typically 20 to 40% too narrow, by our tests, and can be under half the real one."], "on_the_method": {"known_error": "On compounds with a large volume per atom in our tests, it missed measured formation enthalpies by 0.06 eV per atom and volumes by 1.7% on average. Its competing phases and elements may have used any of our builds. Put on one zero, their energies agreed within 0.13 meV per atom in nine of ten, but about one magnetic run in fifty ended in another state."}}, "run_times": {"relaxation_and_ground_state": ["The learned potential PET-MAD, first guess at the structure, which DFT may not use (12 atoms): 20 s on 4 vCPUs (AMD EPYC).", "r²SCAN+rVV10 single point, 2 runs (12 atoms, 25 k-points): 10 s and 17 s (spin-polarised) on 4 vCPUs (Intel Xeon).", "r²SCAN+rVV10 relaxation (12 atoms, 25 k-points, 7 steps): 20 s on 4 vCPUs (Intel Xeon).", "r²SCAN+rVV10 relaxation (12 atoms, 100 k-points, 3 steps): 12 s on 16 vCPUs (Intel Xeon).", "r²SCAN+rVV10 single point with band energies (12 atoms, 25 k-points, bands at 26 k-points): 4 s on 16 vCPUs (AMD EPYC).", "r²SCAN+rVV10 single point with band energies, 2 runs (12 atoms, 25 k-points): 13 s (bands at 7 k-points) and 14 s (bands at 8 k-points) on 4 vCPUs (Intel Xeon).", "r²SCAN+rVV10+SOC single point with band energies, 2 runs (12 atoms, 25 k-points): 9 s (bands at 7 k-points) and 11 s (with a search for the band edges over many further k-points) on 16 vCPUs (AMD EPYC).", "Together these used 16 vCPU-minutes."]}}